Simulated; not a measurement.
{"formula": "Co2MnSn", "space_group": "P4/mmm", "property": "magnetic moments under pressure", "method": {"name": "r²SCAN, from cells of slightly less and more volume with the shape and atoms relaxed, at 0 K", "program": "dft", "known_error": "In our tests of r²SCAN on three strongly magnetic metals, the net moment's fall with pressure was within 12% of the measured one in two of them, but three times too small in YFe₂, and in 29 crystals whose d ln m/d ln V was 1 or more, another meta-GGA found no magnetic order in half, and typically differed by a factor of two in the rest."}, "notes": ["The values leave out spin–orbit coupling.", "The remaining notes are on the crystal's structure and ground state.", "r²SCAN puts the magnetic metals Cr, Fe and Co too low in energy beside many of their compounds, so one that has been made can seem unstable, most of all where that element is among its competing phases.", "r²SCAN can give a metal moments that are too large, or that the real one lacks, and can choose the wrong order."], "structure": {"cell": {"a": 4.13, "c": 3.117}, "sites": [["Co", "2e", 0, 0.5, 0.5], ["Mn", "1a", 0, 0, 0], ["Sn", "1c", 0.5, 0.5, 0]], "relaxed_in": "r²SCAN", "starting_structure": "a calculated one from the Open Quantum Materials Database"}, "values": {"log_moment_slope_with_log_volume": 0.97, "hydrostatic_bulk_modulus_GPa": 154}, "ground_state": {"method": "r²SCAN", "program": "dft", "energy_above_hull_meV_per_atom": 89, "magnetic_order": "ferromagnetic"}, "notes_on_the_results": {"notes": ["With 2% less and more volume (steps of 0.02 in ln V), and the shape and atoms relaxed, in the same magnetic order, the pressure changes by +3.36 and −2.78 GPa, which is a bulk modulus of 154 GPa. Each 1% of volume changes a by 0.31% and c by 0.39%.", "The integral of the spin density's size, which is 1.53 μB per atom, changes by −1.57% when squeezed and by +2.32% when stretched, so d ln m/d ln V is 0.97. The net moment changes by −0.076 and +0.137 μB per formula unit.", "The remaining notes are on the crystal's structure and ground state.", "The crystal lies 89 meV per atom above another structure of this formula, a measured one (COD 1525316) in space group Fm-3m."]}, "run_times": {"this_property": ["r²SCAN relaxation in a fixed cell, 7 runs (4 atoms, 3,840 k-points, spin-polarised, 1 step): 10 to 15 s each on 16 vCPUs (AMD EPYC), summing to 86 s."]}}